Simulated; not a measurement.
{"material": "AlN with Yb on 33.3% of the cation sites, stress-free", "series": ["AlN with 16 X on cation sites, in a cell of 48 formula units, stress-free: the element X changes", "AlN with n Yb on cation sites, in a cell of 48 formula units, stress-free: the number n changes"], "method": "Plane-wave PAW DFT in our DFT code, with static nuclei, in a neutral periodic cell of 48 formula units, Al32Yb16N48. Structures were searched with the learned potential PET-MAD, which also proposed the steps, and relaxed on r²SCAN+rVV10's forces at the k-point (¼, ¼, ¼). Values in r²SCAN, PBEsol and LDA are each relaxed again in that functional, on its own lattice, and HSE06's are single points on the r²SCAN+rVV10 structures. Energies, gaps and charges are taken on four k-points that include Γ, after a search for lower electronic states, which also tries spin in the main method, and in the others if the gap is narrow. A gap is between the last filled and the first empty level there, a defect's included. The smooth cutoff is centred at 570 eV, or 510 eV in HSE06. The cell's size and c/a are free, and it keeps its hexagonal shape. The cations are in one fixed quasi-random arrangement. The 4f shell of Yb is held in the core. Coordinations are Hoppe's effective ones, with their weighted bond lengths. The dopants' and vacancies' sites aren't searched again in the reversed state, so it can differ in energy. Uniform reversal is a climbing elastic band on which the columns of atoms along c are held in step. The atoms are otherwise free. A barrier is its top over the starting state. That top wasn't tested for a second unstable direction, so a lower way may lie beside it. The polarisation is half the charge that a reversal moves along c, by Berry phases. Those phases, and the images' and the reversed state's energies, are at (¼, ¼, ¼). The steepest slope is the field along c at which the band's own path would run downhill throughout. Nothing is relaxed in a field, so it only estimates the intrinsic coercive field. Real films switch by nuclei and moving walls, at lower fields. The free path holds no atoms, and its barrier depends on the cell's size. It was searched with PET-MAD, on which its way between the saddles rests. The other methods have only the saddle that is highest in the main one.", "known_errors": ["The checks against measurements give mean differences, for r²SCAN+rVV10 unless another method is named. Our marks were set beforehand. A value's is in brackets, and changes between compositions or stresses have to be within 50% of their size, with 80% going the right way.", "The polarisation, against the remanent one of AlScN, AlBN, AlYN, AlGdN, GaScN and ZnMgO films: 7% off on 15 values (mark 10%); the changes are 37% off; 6 of 6 go the right way. This met our marks.", "The steepest slope of a uniform reversal's energy against its polarisation, in stress-free cells, against alloy films' coercive fields: 4.0 times as large on 9 values (mark 50%). This missed our marks. In clamped AlScN it's 6 times. Films switch by nuclei and moving walls.", "That slope's relative changes, against those of coercive fields: the changes are 39% off; 12 of 14 go the right way. This met our marks.", "Barriers have no measured values. Other dopants weren't checked, nor the effects of vacancies.", "VASP's r²SCAN+rVV10 differs by 1% on 6 barriers (of 228 meV per formula unit on average).", "In undoped crystals, on 24 barriers (of 409 meV per formula unit on average), the differences from the RPA are 3% for r²SCAN+rVV10, 4% for r²SCAN, 8% for PBEsol, 4% for LDA and 2% for HSE06.", "The free path is searched twice, the second time harder, and the lower sound one is kept. ", "Our DFT code warns that the Berry phases' mesh is coarse, but 2×2×4 k-points changed 7 polarisations by 0.2% at most.", "Another quasi-random arrangement of the dopants changed 12 uniform barriers by 4% on average, and 19 meV per formula unit at most."], "starting_state": {"r²SCAN+rVV10": {"a_A": 3.322, "c_A": 5.121, "c_over_a": 1.541, "mean_u": 0.393, "least_and_most_buckling_of_a_column_A": [0.29, 0.7], "volume_per_cation_site_A3": 24.48, "by_element": {"Al": {"coordination": 3.9, "bond_A": 1.918, "bader_charge_e": 2.49}, "Yb": {"coordination": 4.0, "bond_A": 2.185, "bader_charge_e": 1.91}, "N": {"coordination": 3.5, "bond_A": 1.963, "bader_charge_e": -2.29}}}, "gap_eV": {"r²SCAN+rVV10": 3.47, "HSE06": 4.19}}, "uniform_reversal": {"by the layered hexagonal structure": {"motion": "Each buckled layer flattens, and buckles the other way.", "barrier_meV_per_formula_unit": {"r²SCAN+rVV10": 179.6, "r²SCAN": 188.9, "PBEsol": 142.9, "LDA": 140.1, "HSE06": 181.6}, "polarisation_uC_per_cm2": {"r²SCAN+rVV10": 107.7, "r²SCAN": 107.9, "PBEsol": 106.6, "LDA": 107.8}, "steepest_slope_as_a_field_there_and_back_MV_per_cm": {"r²SCAN+rVV10": [20.3, 20.4], "r²SCAN": [21.1, 21.3], "PBEsol": [16.6, 16.7], "LDA": [16.7, 16.8]}, "reversed_state's_energy_meV_per_formula_unit": {"r²SCAN+rVV10": 1.8, "r²SCAN": 1.9, "PBEsol": 1.7, "LDA": 1.8}, "r²SCAN+rVV10": {"anions'_mean_travel_against_the_cations_A": 1.095, "effective_charge_of_an_anion_over_that_travel_e": -3.0, "images": {"charge_switched_uC_per_cm2": [0.0, 6.7, 15.9, 28.8, 47.7, 74.5, 108.8, 141.8, 167.8, 186.3, 199.2, 208.5, 215.3], "energy_meV_per_formula_unit": [0.0, 8.4, 33.6, 73.5, 121.4, 162.8, 178.9, 163.6, 123.6, 76.5, 36.6, 10.7, 1.8], "largest_force_left_eV_per_A": 0.03}}, "top": {"r²SCAN+rVV10": {"a_A": 3.489, "c_A": 4.48, "c_over_a": 1.284, "mean_u": 0.501, "least_and_most_buckling_of_a_column_A": [-0.02, 0.02], "volume_per_cation_site_A3": 23.62, "by_element": {"Al": {"coordination": 4.2, "bond_A": 1.973, "bader_charge_e": 2.5}, "Yb": {"coordination": 4.7, "bond_A": 2.207, "bader_charge_e": 1.91}, "N": {"coordination": 4.1, "bond_A": 2.028, "bader_charge_e": -2.3}}}, "gap_eV": {"r²SCAN+rVV10": 1.95, "HSE06": 2.64}}}}, "lowest_free_path_found": {"search": "PET-MAD relaxed 10 paths, towards 1 reversed state. The one that was kept, by its r²SCAN+rVV10 top, began as the route by the layered hexagonal structure, taken by single columns. It has 17 high summits in PET-MAD, of which r²SCAN+rVV10 refined 1.", "barrier_meV_per_formula_unit": {"r²SCAN+rVV10": 47.2, "r²SCAN": 44.1, "PBEsol": 45.6, "LDA": 48.6, "HSE06": 40.0}, "r²SCAN+rVV10": {"barrier_eV_per_cell": 2.27, "barrier_over_the_lowest_uniform_one": 0.26, "columns_at_the_top": {"under a fifth of the way": 10, "on their way": 2, "over four fifths of the way": 12}}, "top": {"r²SCAN+rVV10": {"a_A": 3.336, "c_A": 5.148, "c_over_a": 1.543, "mean_u": 0.5038, "least_and_most_buckling_of_a_column_A": [-0.73, 0.69], "volume_per_cation_site_A3": 24.8, "by_element": {"Al": {"coordination": 3.9, "bond_A": 1.912, "bader_charge_e": 2.49}, "Yb": {"coordination": 4.1, "bond_A": 2.198, "bader_charge_e": 1.92}, "N": {"coordination": 3.5, "bond_A": 1.957, "bader_charge_e": -2.3}}}, "gap_eV": {"r²SCAN+rVV10": 3.23, "HSE06": 3.92}}}, "changes": {"from": "AlN, stress-free", "the barrier to uniform reversal by the layered hexagonal structure, in meV per formula unit": {"r²SCAN+rVV10": -46.6, "r²SCAN": -45.9, "PBEsol": -51.6, "LDA": -54.0, "HSE06": -42.0, "methods_agree_on_the_sign": "yes"}, "the barrier on the lowest free path found, in meV per formula unit": {"r²SCAN+rVV10": -47.8, "r²SCAN": -47.3, "PBEsol": -46.9, "LDA": -47.4, "HSE06": -52.0, "methods_agree_on_the_sign": "yes"}, "the polarisation that reverses by the layered hexagonal structure, in μC/cm²": {"r²SCAN+rVV10": -27.3, "r²SCAN": -26.8, "PBEsol": -27.2, "LDA": -28.2, "methods_agree_on_the_sign": "yes"}}, "r²SCAN+rVV10_structure_at_the_top_by_the_layered_hexagonal_structure": {"cell_A": [[10.467, 0.0, 0.0], [0.0, 12.086, 0.0], [0.0, 0.0, 8.96]], "fractional_positions": {"Al": "0.9977 0.0189 0.9698; 0.1569 0.2478 0.9703; 0.9945 0.1605 0.2344; 0.9935 0.0098 0.4764; 0.1526 0.2488 0.4751; 0.9919 0.1704 0.7116; 0.1546 0.4119 0.7164; 0.9932 0.6759 0.2306; 0.1494 0.9276 0.2276; 0.9891 0.5003 0.4794; 0.9893 0.6702 0.7121; 0.1546 0.9258 0.7185; 0.3264 0.1678 0.2276; 0.5054 0.4095 0.2317; 0.5083 0.2458 0.4680; 0.3380 0.4914 0.9722; 0.5087 0.7393 0.9597; 0.5108 0.9175 0.2313; 0.5140 0.7507 0.4854; 0.5126 0.9095 0.7158; 0.8355 0.2478 0.9634; 0.6748 0.1589 0.2430; 0.6736 0.9965 0.4772; 0.8332 0.2459 0.4813; 0.6750 0.1617 0.7059; 0.8325 0.4131 0.7132; 0.6651 0.4984 0.9678; 0.8407 0.9242 0.2401; 0.6741 0.4978 0.4784; 0.8321 0.7548 0.4795; 0.6768 0.6664 0.7142; 0.8400 0.9238 0.7067", "Yb": "0.1604 0.4091 0.2229; 0.9949 0.4974 0.9606; 0.1606 0.7611 0.9727; 0.1555 0.7570 0.4726; 0.3358 0.9950 0.9770; 0.5076 0.2492 0.9870; 0.3394 0.9998 0.4706; 0.3259 0.1707 0.7207; 0.5123 0.4132 0.7215; 0.3403 0.6694 0.2207; 0.3339 0.4889 0.4736; 0.3343 0.6687 0.7243; 0.6736 0.0006 0.9716; 0.8289 0.4070 0.2278; 0.8280 0.7619 0.9661; 0.6720 0.6666 0.2298", "N": "0.9933 0.0067 0.2327; 0.1565 0.2288 0.2315; 0.9936 0.1678 0.4793; 0.1422 0.4087 0.4792; 0.9983 0.0094 0.7147; 0.1420 0.2558 0.7164; 0.9960 0.1759 0.9682; 0.1771 0.4060 0.9647; 0.9933 0.5212 0.2327; 0.1488 0.7635 0.2238; 0.9792 0.6599 0.4846; 0.1475 0.9346 0.4659; 0.9952 0.5007 0.7111; 0.1457 0.7652 0.7212; 0.9936 0.6691 0.9613; 0.1452 0.9381 0.9814; 0.3436 0.0007 0.2256; 0.5055 0.2426 0.2390; 0.3298 0.1863 0.4649; 0.5215 0.4054 0.4688; 0.3320 0.9822 0.7220; 0.5191 0.2349 0.7136; 0.3154 0.1756 0.9843; 0.5049 0.4274 0.9793; 0.3473 0.4845 0.2188; 0.5074 0.7669 0.2297; 0.3497 0.6736 0.4749; 0.5232 0.9081 0.4839; 0.3176 0.4856 0.7280; 0.5224 0.7509 0.7166; 0.3484 0.6563 0.9717; 0.5077 0.8917 0.9647; 0.6710 0.9978 0.2393; 0.8348 0.2289 0.2357; 0.6703 0.1605 0.4727; 0.8323 0.4113 0.4834; 0.6744 0.0004 0.7103; 0.8307 0.2481 0.7097; 0.6877 0.1727 0.9766; 0.8141 0.4047 0.9591; 0.6534 0.4902 0.2320; 0.8479 0.7674 0.2382; 0.6729 0.6645 0.4826; 0.8378 0.9211 0.4787; 0.6878 0.5090 0.7141; 0.8319 0.7591 0.7091; 0.6583 0.6534 0.9616; 0.8558 0.9344 0.9699"}}, "run_times": ["one route's r²SCAN+rVV10 relaxations and elastic bands in our DFT code, with starts and steps from PET-MAD (96 atoms): 1,616 s on 8 vCPUs (Intel Xeon).", "a search for paths with PET-MAD, and its r²SCAN+rVV10 saddles in our DFT code, 2 runs (96 atoms): 2,024 to 5,748 s each on 16 vCPUs (AMD EPYC, Intel Xeon).", "r²SCAN+rVV10 single points in our DFT code, with a search for lower electronic states and Bader charges (96 atoms): 745 s on 8 vCPUs (AMD EPYC 9755).", "the phases, bands and saddle relaxed again in r²SCAN, in our DFT code, with steps from PET-MAD (96 atoms): 660 s on 8 vCPUs (Intel Xeon).", "r²SCAN single points in our DFT code, with a search for lower electronic states (96 atoms): 496 s on 8 vCPUs (Intel Xeon).", "the phases, bands and saddle relaxed again in PBEsol, in our DFT code, with steps from PET-MAD (96 atoms): 423 s on 8 vCPUs (Intel Xeon).", "PBEsol single points in our DFT code, with a search for lower electronic states (96 atoms): 519 s on 8 vCPUs (Intel Xeon).", "the phases, bands and saddle relaxed again in LDA, in our DFT code, with steps from PET-MAD (96 atoms): 412 s on 8 vCPUs (Intel Xeon).", "LDA single points in our DFT code, with a search for lower electronic states (96 atoms): 286 s on 8 vCPUs (Intel Xeon).", "HSE06 single points in our DFT code, with a search for lower electronic states (96 atoms): 1,088 s on 16 vCPUs (Intel Xeon).", "r²SCAN+rVV10 single points in our DFT code, with a search for lower electronic states and Berry phases (96 atoms): 479 s on 8 vCPUs (Intel Xeon).", "r²SCAN single points in our DFT code, with a search for lower electronic states and Berry phases (96 atoms): 444 s on 8 vCPUs (Intel Xeon).", "PBEsol single points in our DFT code, with a search for lower electronic states and Berry phases (96 atoms): 370 s on 8 vCPUs (Intel Xeon).", "LDA single points in our DFT code, with a search for lower electronic states and Berry phases (96 atoms): 211 s on 8 vCPUs (Intel Xeon)."]}